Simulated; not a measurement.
{"formula": "Ni2MnCl6", "space_group": "C2/m", "property": "altermagnetism and spin splitting", "method": {"name": "r²SCAN+U+rVV10 (U = 2.4 eV on Ni and 1.7 eV on Mn)", "program": "dft", "known_error": "Its classing of a given order agreed with a second analysis for all 137 antiferromagnets in our tests, so it is as sure as the calculated order and structure."}, "notes": ["These values belong to the calculated collinear order, which may well not be the real one, and another order would have others.", "The remaining notes are on the crystal's structure and ground state.", "In our tests on five chlorides and bromides, the gap in r²SCAN with a U was up to 1.5 eV too narrow.", "r²SCAN+U+rVV10 can choose the wrong magnetic order, or give one to a crystal that really has none."], "values": {"is_altermagnet": false, "largest_spin_moment_within_a_sphere_μB": 4.47}, "structure": {"cell": {"a": 13.111, "b": 3.532, "c": 8.443, "beta": 105.43}, "sites": [["Ni", "4i", 0.3318, 0, 0.6627], ["Mn", "2a", 0, 0, 0], ["Cl", "4i", 0.0382, 0, 0.3105], ["Cl", "4i", 0.2982, 0, 0.3691], ["Cl", "4i", 0.3591, 0, 0.9576]], "relaxed_in": "r²SCAN+U+rVV10 (U = 2.4 eV on Ni and 1.7 eV on Mn)", "starting_structure": "a calculated one from the Alexandria database"}, "ground_state": {"method": "r²SCAN+U+rVV10", "program": "dft", "energy_above_hull_meV_per_atom": 9, "magnetic_order": "antiferromagnetic"}, "notes_on_the_results": {"notes": ["In the calculated order, spins are parallel out to 3.57 Å, and opposed in all of the Ni–Ni pairs at 5.78 Å and in all of the Mn–Ni pairs at 5.80 Å. The real crystal's pattern can be another.", "It isn't an altermagnet, since a translation takes one spin's atoms to the other's, which makes the two spins' bands the same at every k-point. None of the orders that were searched is one."]}}